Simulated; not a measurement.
{"molecule": "Mo(tBu)Cl5", "what": "The cross section and rate for the ionisation of (tert-butyl)pentachloromolybdenum by electrons, with its polarisability, in the gas", "formula": "C4H9Cl5Mo", "ligands": {"tBu": "tert-butyl"}, "about": "Each species is calculated as one molecule in vacuum, in its lowest form found. Molecules are chosen to fill series, and some have never been made.", "note": "Mo(tBu)Cl5 has 1 further Mo–H contact at a bonding distance (1.97 Å).", "series": ["The ions of MoCl5X, in the gas"], "method": {"structure": "The lowest form found of the neutral, a singlet, from starts that the learned potential OrbMol-v2 proposed. It was relaxed in ωB97X-D3(BJ), in PySCF.", "cross_section": "The binary-encounter-Bethe (BEB) model of Kim and Rudd (Phys. Rev. A 50, 3954), a formula with no fitted constant, on the binding and kinetic energies of Hartree–Fock orbitals from PySCF 2.15.1. Those are in def2-TZVP. The level with the largest share (75%) of the orbital that ωB97X-D3(BJ)'s ion lacks is moved to ωB97M-V's vertical ionisation energy, as is any that lies above that, and the others keep Hartree–Fock's energies, which are often too deep. The rates depend strongly on those levels, so they're rougher than the peak. It's the total over all the ions that a collision gives, but leaves out excitation followed by autoionisation. Orbitals of like energies are listed together. Atoms beyond Ne have that basis uncontracted, and SBKJC core potentials, after Huo and Kim (Chem. Phys. Lett. 319, 576). Ionisation from those cores is left out.", "on_G₀W₀'s_levels": "The same sum, on ωB97X-D3(BJ)'s orbitals in that basis, with their binding energies from PySCF's G₀W₀ (density-fitted, by analytic continuation), and with no level moved. Each estimates a band of the photoelectron spectrum, without spin–orbit coupling, though beyond about 20 eV a real band often breaks up into satellites. Levels that DFT puts deeper than 40 eV only keep DFT's energies, and are marked so. A level's make-up is Löwdin's, in the free atoms' orbitals.", "dipole_and_polarisability": "ωB97M-V without its VV10 term, in PySCF, with all electrons in x2c-TZVPPall and diffuse functions. The polarisability is the electronic part alone, from the dipole in small static fields."}, "checks_against_measurements": ["On 1 measured peak cross section of a transition metal's compound, BEB on Hartree–Fock's levels is off by 0.30 Å² (2.0%), but that is too few to judge. BEB on G₀W₀'s levels is off by 9.7%.", "The rates, and the cross sections away from the peak, aren't checked.", "On 23 measured first photoelectron bands of transition metals' compounds (mostly closed shells), G₀W₀ is off by a mean of 0.25 eV (2.6%) and at most 0.7 eV, which passes the limit of 5% that was set beforehand. Their deeper levels aren't checked.", "On 16 measured polarisabilities (of hydrides, halides, three metallocenes and OsO4), ωB97M-V is off by a mean of 0.31 Å³ (3.6%), which passes the limit of 6% that was set beforehand, as do its trends. It had no case like this one, so this counts as unchecked."], "vertical_ionisation_energy_eV": {"ωB97M-V": 9.33, "PBE0-D3(BJ)": 9.0, "r²SCAN-D4": 8.75, "B2GP-PLYP-D3(BJ)": 9.12}, "Hartree–Fock_orbitals_[binding_eV,kinetic_eV,electrons]": [[10.5, 33.5, 2, "moved to the ionisation energy"], [11.1, 33.3, 2], [11.2, 25.6, 2], [11.7, 25.2, 4], [12.0, 25.2, 4], [12.9, 25.1, 2], [13.4, 25.0, 2], [13.8, 26.8, 2], [14.3, 26.5, 4], [14.5, 29.9, 2], [14.7, 25.7, 4], [15.0, 32.8, 2], [15.8, 29.6, 4], [16.2, 26.4, 2], [16.3, 29.3, 2], [17.3, 25.9, 2], [18.6, 24.2, 2], [18.6, 27.4, 4], [22.2, 35.5, 2], [26.9, 35.4, 2], [27.8, 31.4, 2], [28.5, 17.6, 4], [29.4, 15.9, 4], [30.2, 16.5, 2], [32.0, 34.5, 2], [55.4, 50.7, 6], [87.1, 33.3, 2], [307.7, 435.9, 8]], "BEB_cross_section_Å²": {"10 eV": 0.101, "12 eV": 0.668, "15 eV": 3.46, "20 eV": 10.1, "30 eV": 19.7, "50 eV": 27.7, "70 eV": 29.4, "100 eV": 28.5, "200 eV": 22.5, "500 eV": 13.1, "1000 eV": 7.89}, "its_peak": {"eV": 74, "Å²": 29.4}, "BEB_rate_coefficient_for_Maxwellian_electrons_m³_per_s": {"kT = 2 eV": {"value": 5.5e-16, "with_the_methods'_highest_and_lowest_ionisation_energies": [5.5e-16, 6.3e-16]}, "kT = 3 eV": {"value": 5e-15, "with_the_methods'_highest_and_lowest_ionisation_energies": [5e-15, 5.3e-15]}, "kT = 5 eV": {"value": 3.5e-14, "with_the_methods'_highest_and_lowest_ionisation_energies": [3.5e-14, 3.7e-14]}, "kT = 10 eV": {"value": 2e-13, "with_the_methods'_highest_and_lowest_ionisation_energies": [2e-13, 2e-13]}}, "on_G₀W₀'s_levels": {"G₀W₀_levels_[binding_eV,kinetic_eV,electrons,make-up]": [[9.4, 34.9, 2, "64% Cl 3p"], [10.1, 31.9, 2, "73% Cl 3p"], [10.3, 26.0, 2, "99% Cl 3p"], [10.7, 25.3, 4, "96% Cl 3p"], [11.0, 26.0, 4, "94% Cl 3p"], [11.8, 25.8, 2, "90% Cl 3p"], [12.2, 25.7, 2, "82% Cl 3p"], [12.6, 28.5, 2, "79% Cl 3p"], [13.1, 30.6, 4, "40% Cl 3p, 36% C 2p"], [13.1, 31.5, 2, "47% C 2p, 25% H 1s"], [13.2, 27.0, 4, "72% Cl 3p"], [13.5, 26.9, 2, "58% Cl 3p, 26% Mo 4d"], [13.9, 30.4, 2, "34% Cl 3p, 29% C 2p"], [14.4, 26.7, 4, "44% C 2p, 27% H 1s"], [14.6, 30.1, 2, "66% Cl 3p, 25% Mo 4d"], [15.5, 26.0, 2, "46% C 2p, 27% H 1s"], [16.4, 28.3, 2, "66% C 2p, 23% H 1s"], [16.7, 25.6, 4, "60% C 2p, 24% H 1s"], [19.3, 36.0, 2, "39% C 2p, 27% C 2s"], [23.1, 36.0, 2, "47% C 2s, 31% H 1s"], [23.7, 34.1, 2, "42% C 2s, 26% H 1s"], [23.9, 16.7, 4, "86% Cl 3s"], [24.7, 16.2, 4, "90% Cl 3s"], [25.3, 19.1, 2, "71% Cl 3s"], [26.7, 32.2, 2, "55% C 2s"], [49.2, 50.5, 6, "98% Mo 4p", "DFT's"], [76.5, 33.5, 2, "97% Mo 4s", "DFT's"], [281.0, 435.5, 8, "99% C 1s", "DFT's"]], "BEB_cross_section_Å²": {"10 eV": 0.0854, "12 eV": 1.45, "15 eV": 5.79, "20 eV": 14.1, "30 eV": 25.2, "50 eV": 33.6, "70 eV": 34.9, "100 eV": 33.4, "200 eV": 25.9, "500 eV": 14.9, "1000 eV": 8.93}, "its_peak": {"eV": 68, "Å²": 34.9}, "BEB_rate_coefficient_for_Maxwellian_electrons_m³_per_s": {"kT = 2 eV": 9e-16, "kT = 3 eV": 7.6e-15, "kT = 5 eV": 5e-14, "kT = 10 eV": 2.5e-13}, "agreement": "Its first level, at 9.40 eV, is 1% above ωB97M-V's vertical ionisation energy. Its peak is 19% above that on Hartree–Fock's levels, and its rate at kT = 3 eV is 53% above theirs."}, "in_ωB97M-V": {"dipole_moment_D": 6.0, "mean_polarisability_Å³": 26.7}, "atoms_in_ωB97X-D3(BJ)_Å": "Mo 0.000 0.000 0.000; C 1.366 1.567 2.565; C 0.093 0.830 2.195; C -1.006 1.632 1.611; C -0.276 -0.158 3.284; H 2.212 0.869 2.626; H 1.616 2.379 1.876; H 1.215 1.999 3.568; H -0.770 2.702 1.529; H -1.984 1.429 2.068; H -1.269 1.414 0.508; H 0.476 -0.955 3.355; H -0.272 0.390 4.241; H -1.266 -0.605 3.149; Cl 0.679 -1.341 -1.673; Cl 1.243 1.803 -0.528; Cl -1.565 0.802 -1.612; Cl -1.677 -1.292 0.768; Cl 1.723 -1.187 1.058", "run_times": ["ωB97X-D3(BJ) relaxations of a neutral species, with its vibrations, and its single points in four functionals and with spin–orbit coupling, and its ions at that structure, its Hartree–Fock orbitals and its dipole in small fields, in PySCF (19 atoms): 1,803 s on 16 vCPUs (AMD EPYC).", "ωB97X-D3(BJ) single points of a neutral and its cation, with the neutral's Hartree–Fock orbitals and G0W0 levels, in PySCF (19 atoms): 228 s on 16 vCPUs (AMD EPYC)."]}